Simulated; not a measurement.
{"formula": "SbSiTe3", "space_group": "R-3", "property": "electric field gradients and quadrupole couplings", "method": {"name": "r²SCAN+rVV10", "program": "dft", "known_error": "In our tests on 74 crystals, 83 quadrupole couplings of various elements lay typically 10% from the measured ones, and within 25% four times in five, though small ones can be far off."}, "notes": ["The gradients are for atoms at rest. Vzz is the tensor's principal value of largest size. A coupling is the size of eQVzz/h, for the isotope's tabulated quadrupole moment Q (Stone, IAEA, INDC(NDS)-0833, 2021).", "Spin–orbit coupling is left out, which can move the gradients at and beside Sb and Te. In our tests it moved some heavy elements' by next to nothing, and Bi's in Bi₂Se₃ by over half.", "The remaining notes are on the crystal's structure and ground state.", "Without spin–orbit coupling, a narrow gap in r²SCAN+rVV10 of a compound of Sb, Te, Hg or Tl can be too wide as well as too narrow.", "With spin–orbit coupling a gap in r²SCAN+rVV10 is usually too narrow, so it needn't be nearer the real one than the gap without."], "values": {"sites": {"Sb": {"Vzz_1e21_V_per_m2": 4.37, "asymmetry": 0.0, "Vzz_axis": "along c", "isotope": "121Sb", "quadrupole_coupling_size_MHz": 57.3, "highest_NQR_line_MHz": 17.2}, "Si": {"Vzz_1e21_V_per_m2": -2.79, "asymmetry": 0.0}, "Te": {"Vzz_1e21_V_per_m2": 28.5, "asymmetry": 0.22}}}, "structure": {"cell": {"a": 7.204, "c": 21.635}, "sites": [["Sb", "6c", 0, 0, 0.1665], ["Si", "6c", 0, 0, 0.4468], ["Te", "18f", -0.0002, 0.3321, 0.5904]], "relaxed_in": "r²SCAN+rVV10", "starting_structure": "a calculated one from the Open Quantum Materials Database"}, "ground_state": {"method": "r²SCAN+rVV10", "program": "dft", "energy_above_hull_meV_per_atom": 0, "magnetic_order": "none"}, "notes_on_the_results": {"notes": ["By Löwdin's projections, Sb's p orbital along the axis of Vzz holds 0.86 electrons, and the two across it 0.92 each on average. These counts move charge from anions to cations, so they compare only between sites with like neighbours, and to about 0.03 electron. So small an imbalance says little about the gradient."]}, "run_times": {"this_property": ["r²SCAN+rVV10 single point with electric field gradients (10 atoms, 5×5×5 k-mesh): 22 s on 4 vCPUs (Intel Xeon).", "r²SCAN+rVV10 single point (10 atoms, 5×5×5 k-mesh): 33 s on 4 vCPUs (Intel Xeon).", "Together these used 3.7 vCPU-minutes."]}}